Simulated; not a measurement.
{"formula": "Ti3AlN", "space_group": "Pm-3m", "property": "phonon spectrum", "method": {"name": "harmonic phonons by finite displacements in r²SCAN", "program": "Our DFT code for the forces and phonopy 4.13 for the interpolation, with our own scripts for the force constants and sums", "known_error": "In our tests of r²SCAN, 11 of 136 crystals with a measured structure had an imaginary mode, and in 7 crystals whose lowest mode was at 20i to 73i cm⁻¹, VASP's lay within 9 cm⁻¹ of it."}, "notes": ["The force constants are from frozen waves at 6 distinct wavevectors, on a superlattice that is at least 14 Å across.", "The electrons are smeared by 0.15 eV, which weakens any anomaly that comes from the Fermi surface.", "The zone's boundary is listed only where a wave doubles the cell.", "In a metal an imaginary mode can depend on the functional: in our test on a compound without moments, one of about 70i cm⁻¹ in r²SCAN was a real 75 in PBEsol.", "The k-points can move a metal's low modes far: in our tests a denser mesh raised one by half in one metal, and made a large imaginary one real in another.", "The dispersion's lines are in the reciprocal axes of the conventional cell, and run from Γ up to the wave that doubles the primitive cell. A point with * is interpolated, which is least sure for the lowest branches, and can make a real mode imaginary.", "A negative frequency is an imaginary one.", "The remaining notes are on the crystal's structure and ground state.", "A real form can lie above another if it is made at high pressure or temperature. DFT can also misrank two forms, as r²SCAN puts rutile above anatase, and hcp Co above bcc."], "caution": "Some of these results are doubtful; see the notes after them.", "values": {"has_imaginary_modes": true, "most_imaginary_frequency_cm-1": -117, "most_imaginary_at": "M", "highest_frequency_cm-1": 640, "optical_frequencies_at_gamma_cm-1": [137, 137, 137, 265, 265, 265, 283, 283, 283, 640, 640, 640], "frequencies_at_zone_boundary_cm-1": {"M": [-117, 145, 150, 150, 171, 171, 253, 269, 273, 273, 294, 372, 558, 558, 617], "R": [87, 87, 87, 212, 212, 212, 298, 298, 312, 312, 312, 433, 571, 571, 571], "X": [141, 142, 142, 154, 154, 182, 190, 190, 275, 275, 281, 344, 555, 640, 640]}, "dispersion_cm-1": {"(ζ, 0, 0)": {"ζ = 0": [0, 0, 0, 137, 137, 137, 265, 265, 265, 283, 283, 283, 640, 640, 640], "ζ = 1/8*": [34, 34, 62, 148, 148, 161, 252, 257, 257, 281, 281, 287, 632, 640, 640], "ζ = 1/4*": [70, 70, 104, 167, 167, 220, 223, 234, 234, 277, 277, 298, 606, 640, 640], "ζ = 3/8*": [109, 109, 131, 173, 173, 194, 204, 204, 269, 275, 275, 323, 573, 640, 640], "ζ = 1/2": [141, 142, 142, 154, 154, 182, 190, 190, 275, 275, 281, 344, 555, 640, 640]}, "(ζ, ζ, 0)": {"ζ = 0": [0, 0, 0, 137, 137, 137, 265, 265, 265, 283, 283, 283, 640, 640, 640], "ζ = 1/8*": [23, 47, 95, 157, 158, 182, 244, 246, 250, 279, 283, 287, 631, 631, 640], "ζ = 1/4": [36, 91, 153, 180, 186, 205, 212, 218, 267, 274, 284, 294, 605, 605, 635], "ζ = 3/8*": [-82, 128, 153, 156, 177, 186, 231, 249, 272, 285, 288, 343, 573, 574, 624], "ζ = 1/2": [-117, 145, 150, 150, 171, 171, 253, 269, 273, 273, 294, 372, 558, 558, 617]}, "(ζ, ζ, ζ)": {"ζ = 0": [0, 0, 0, 137, 137, 137, 265, 265, 265, 283, 283, 283, 640, 640, 640], "ζ = 1/8*": [44, 44, 115, 166, 166, 198, 237, 240, 240, 282, 282, 285, 630, 630, 631], "ζ = 1/4*": [85, 85, 172, 190, 195, 195, 224, 224, 278, 288, 288, 299, 601, 601, 605], "ζ = 3/8*": [86, 86, 111, 204, 204, 216, 274, 274, 291, 304, 304, 389, 576, 576, 580], "ζ = 1/2": [87, 87, 87, 212, 212, 212, 298, 298, 312, 312, 312, 433, 571, 571, 571]}}, "density_of_states": {"bin_width_cm-1": 40, "percent_of_modes": [1, 4, 5, 9, 16, 13, 12, 14, 3, 1, 0, 0, 0, 2, 7, 11, 0], "percent_imaginary": 1.6}, "mean_frequency_cm-1": null, "zero_point_energy_meV_per_atom": null, "vibrational_entropy_J_per_K_mol_atoms": null, "isochoric_heat_capacity_J_per_K_mol_atoms": null}, "structure": {"cell": {"a": 4.111}, "sites": [["Ti", "3c", 0, 0.5, 0.5], ["Al", "1a", 0, 0, 0], ["N", "1b", 0.5, 0.5, 0.5]], "relaxed_in": "r²SCAN", "starting_structure": "a calculated one from the Materials Project"}, "ground_state": {"method": "r²SCAN", "program": "our DFT code", "energy_above_hull_meV_per_atom": 54, "magnetic_order": "none"}, "notes_on_the_results": {"notes": ["The imaginary modes weren't calculated again with more k-points, although too few can make one where the bands are steep.", "There are imaginary modes at 1 of the 6 wavevectors that were calculated. The lowest calculated mode is 117i cm⁻¹ at M. It has 100% of its kinetic energy on Ti. Ti moves furthest. So the crystal, as calculated, would distort at 0 K, unless zero-point motion prevents it. Heat can make such a structure stable, which harmonic phonons can't show.", "The sums over the modes don't count as values, since they need every mode to be real. With every imaginary mode, which is 1.6% of all, taken as a real one of the same size, the sums over the zone give a mean frequency of 287 cm⁻¹, a zero-point energy of 53.4 meV per atom, and at 298 K an entropy of 23.9 and a heat capacity of 20.8 J/(K·mol of atoms). The lowest gap in the spectrum runs from 433 to 553 cm⁻¹.", "The remaining notes are on the crystal's structure and ground state.", "The crystal lies 54 meV per atom above another structure of this formula, one built by analogy with a form of Hf₃AlN, in space group Cmcm."]}, "run_times": {"this_property": ["Our DFT code, r²SCAN single point (5 atoms, 12×12×12 k-mesh): 10 s on 4 vCPUs (AMD EPYC).", "Our DFT code, r²SCAN single point, 15 runs: from 16 s (5 atoms, 12×12×12 k-mesh) to 71 s (20 atoms, 432 k-points) on 16 vCPUs (AMD EPYC), summing to 9.4 min.", "phonopy, phonon spectrum and thermal properties from given force constants (5 atoms): 1 s on 4 vCPUs (Intel Xeon).", "phonopy, phonon density of states from given force constants (5 atoms): 2 s on 4 vCPUs (AMD EPYC).", "phonopy, phonon dispersion from given force constants (5 atoms): 1 s on 4 vCPUs (AMD EPYC).", "Together these used 2.5 vCPU-hours."]}}